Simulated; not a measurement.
{"formula": "WMo3Te2Se2S4", "space_group": "P3m1", "property": "Bader charges", "method": {"name": "r²SCAN+rVV10, with Bader's analysis of the density", "program": "our DFT code", "known_error": "In our tests on over 100 crystals, our DFT code's and VASP's mean charges of an element differed by 0.01 e in the median, and by about 0.3 e at most, in perchlorates, where our DFT code's match a calculation with all the electrons."}, "notes": ["Sites are numbered by element in the order of the structure's list, and are given only where an element's atoms differ by 0.05 e or more.", "A Bader charge is not an oxidation state: in a salt it's usually smaller, and in an alloy it also counts how the atoms share the space.", "Our own script averages the atoms' charges, and gives any maximum of the density on a bond between two like atoms of a non-metal or metalloid to those atoms.", "Electrons between the atoms, as in an electride, count as an atom's unless the density has a maximum there.", "The values leave out spin–orbit coupling."], "caution": "The crystal's structure or ground state is in some doubt; see the notes after the results.", "structure": {"cell": {"a": 3.286, "c": 26.172}, "sites": [["W", "1a", 0, 0, 0], ["Mo", "1a", 0, 0, 0.4852], ["Mo", "1b", "1/3", "2/3", 0.243], ["Mo", "1b", "1/3", "2/3", 0.7419], ["Te", "1a", 0, 0, 0.6694], ["Te", "1a", 0, 0, 0.8145], ["Se", "1a", 0, 0, 0.1795], ["Se", "1a", 0, 0, 0.3066], ["S", "1b", "1/3", "2/3", 0.0583], ["S", "1b", "1/3", "2/3", 0.4271], ["S", "1b", "1/3", "2/3", 0.5433], ["S", "1b", "1/3", "2/3", 0.9417]], "relaxed_in": "r²SCAN+rVV10", "starting_structure": "a calculated one from the Alexandria database"}, "values": {"mean_charges_e": {"W": 1.49, "Mo": 0.99, "Te": -0.26, "Se": -0.52, "S": -0.73}, "charges_of_unlike_sites_e": {"Mo1": 1.35, "Mo2": 1.05, "Mo3": 0.58, "S1": -0.75, "S2": -0.68, "S3": -0.7, "S4": -0.77}, "mean_basin_volumes_Å3": {"W": 13.4, "Mo": 13.9, "Te": 26.9, "Se": 23.9, "S": 22.0}}, "ground_state": {"method": "r²SCAN+rVV10", "program": "our DFT code", "energy_above_hull_meV_per_atom": 58, "magnetic_order": "none"}, "notes_on_the_results": {"notes": ["The remaining notes are on the crystal's structure and ground state.", "The ground state's bands, in r²SCAN+rVV10, touch or overlap only slightly, and that functional can close a real gap."]}, "run_times": {"this_property": ["Our DFT code, r²SCAN+rVV10 single point with Bader charges (12 atoms, 450 k-points): 25 s on 16 vCPUs (AMD EPYC)."]}}